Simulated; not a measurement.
{"formula": "Ta4Cr3Fe", "space_group": "Pmmm", "property": "orbital make-up of the electronic states", "method": {"name": "r²SCAN, with Löwdin's projections of the states", "program": "our DFT code", "known_error": "In our tests on 61 crystals, our DFT code and VASP agreed within 0.05 eV on a centre and 1 point on a share nine times in ten, but another choice of orbitals often changes a share by 10 to 60% of itself, and typically moves a centre by 0.1 eV, or by 0.3 for an early metal's d and 0.7 for a metal's p."}, "notes": ["Our DFT code projects the states on free atoms' orbitals, made orthogonal by Löwdin's method, and our own script averages over energy, so counts and shares are approximate.", "A shell's centre is the mean energy of the middle 80% of its filled states, over all its element's atoms, and its marks are the means around their 10% and 90% points. Its count includes its share of the bonds, so a formally empty shell has one too.", "Energies are from the Fermi level, and states are counted down to −12 eV, or −17 for Ta 5d and Cr 3d. A shell may have gaps between its marks, so its centre is a mean and needn't be a level. Weight in a distant band can pull a mark far out, and the centre too.", "Densities of states are of both spins, and are converged to about 5%, except beside narrow peaks and in dips. Those at the Fermi level are averaged over about 0.1 eV, so beside a steep edge they take in its tail.", "The rest of the states lies in shells that aren't named, such as most elements' outer s, or in no orbital, as between the atoms. Most metals' empty p shells aren't projected on, so their neighbours' counts and shares take in part of that weight.", "These states are calculated without spin–orbit coupling, which would split Ta 5d.", "The remaining notes are on the crystal's structure and ground state.", "r²SCAN puts the magnetic metals Cr, Fe and Co too low in energy beside many of their compounds, so one that has been made can seem unstable, most of all where that element is among its competing phases.", "r²SCAN can give a metal moments that are too large, or that the real one lacks, and can choose the wrong order."], "structure": {"cell": {"a": 3.083, "b": 4.355, "c": 8.689}, "sites": [["Ta", "1a", 0, 0, 0], ["Ta", "1c", 0, 0, 0.5], ["Ta", "2r", 0, 0.5, 0.2529], ["Cr", "1f", 0.5, 0.5, 0], ["Cr", "2s", 0.5, 0, 0.2518], ["Fe", "1h", 0.5, 0.5, 0.5]], "relaxed_in": "r²SCAN", "starting_structure": "a calculated one from the Alexandria database"}, "values": {"filled_shells": {"Ta 5d": {"electrons_per_atom": 4.0, "centre_eV": -2.4, "lower_mark_eV": -4.3, "upper_mark_eV": -0.7}, "Cr 3d": {"electrons_per_atom": 5.2, "centre_eV": -1.61, "lower_mark_eV": -3.6, "upper_mark_eV": -0.4}, "Fe 3d": {"electrons_per_atom": 6.9, "centre_eV": -2.05, "lower_mark_eV": -3.7, "upper_mark_eV": -0.8}}, "states_at_the_fermi_level_per_eV_per_atom": 0.61, "mean_states_per_eV_per_atom_in_ranges_from_the_fermi_level": {"−1.5 to 0 eV": 1.33, "−0.3 to 0 eV": 0.75, "0 to 0.3 eV": 0.54, "0 to 1.5 eV": 0.57}, "shares_at_the_fermi_level_percent": {"Cr 3d": 49, "Ta 5d": 27, "Fe 3d": 8, "the rest": 16}, "states_at_the_fermi_level_per_eV_per_atom_of_its_element": {"Ta 5d": 0.33, "Cr 3d": 0.8, "Fe 3d": 0.39}}, "ground_state": {"method": "r²SCAN", "program": "our DFT code", "energy_above_hull_meV_per_atom": 68, "magnetic_order": "ferrimagnetic"}, "notes_on_the_results": {"notes": ["Within 1.5 eV of the Fermi level the density of states, per eV and atom and averaged over about 0.1 eV, is highest (1.74) at −0.95 eV. It stays above half of that from −2.68 to −0.23 eV, which reaches beyond those 1.5 eV. Within 1.5 eV of the Fermi level it is lowest (0.40) at +1.10 eV."]}, "run_times": {"this_property": ["Our DFT code, r²SCAN single point with density of states (8 atoms, 384 k-points, 2,520-point k-mesh for the density of states, spin-polarised): 1.8 min on 16 vCPUs (Intel Xeon)."]}}